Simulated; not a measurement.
{"material": "ScAl₃ on AlN(10-10)", "family": "contacts to nitride semiconductors", "design": {"semiconductor": "AlN", "face": "(10-10)", "contact": "ScAl3"}, "name": "ScAl₃ on AlN(10-10)", "semiconductor": "AlN", "semiconductor_face": "(10-10)", "contact": "ScAl3", "contact_structure": "Cu₃Au type", "contact_space_group": "Pm-3m", "spin": "none, so any magnetic order is left out", "terminating_element": null, "segregated_element": null, "method": "Periodic cells of alternating semiconductor and contact, each with two interfaces and its own orientation of the contact, which takes the strain. The learned potential PET-MAD chose each cell's endings and arrangement. Our DFT code then relaxed all but the semiconductor's middle in r²SCAN (PAW, 480 eV). A barrier joins r²SCAN's Fermi level to the bulk's HSE06 band edges through the electrostatic potential in that middle, with spin–orbit coupling in the valence edge. It and the interface energy are means of the cell's two interfaces. The interface energy is against the bulk semiconductor and the strained contact, whose strain energy is the learned potential's, at the chemical potentials given, which are in the middle of any range that is left free, and against the pure element for any added atoms. That with no reservoir has each cell at the potentials that favour it least, of those that the two crystals allow. A relaxation has settled once its forces are under 0.12 eV/Å and the next step promises under 0.03 eV, or once they are under 0.35 eV/Å and two steps have gained under 0.03 eV.", "check_against_measurements": {"summary": "This method failed its comparison with measurements on such contacts. Against published electron barriers of 13 contacts on GaN and AlN, it was 1.16 eV off (root mean square), though studies of n-type and p-type layers differ by more than that among themselves. Within one study, the difference between two contacts was 1.00 eV off, which is worse than the 0.42 eV of predicting none. AlGaN₂, BN, most compounds and interface energies are unchecked. That comparison came before the search was made to favour stoichiometric faces, and a rerun of most of its cases was still worse than predicting none. The calculated gaps of GaN and AlN are 3.15 and 5.61 eV, against a measured 3.43 (Liu et al., MRS Proceedings) and 6.02 (Physical Review B 82, 075208, 2010). So these values are this method's, and aren't known to be a real contact's.", "properties": {}}, "notes": ["with one cell, the barrier is that of the arrangement found, and another search could give a different one", "every interface is clean and at 0 K; the search lets the outer 3 to 4 Å of each crystal mix, which for a reactive metal can take up most or all of the contact, as that may be only 11 Å thick", "the search is short and can miss the lowest arrangement, and the barriers have no image lowering or band bending", "the k-mesh is shifted to leave out the zone's centre, so states at a band's very edge aren't sampled; a negative barrier means that the Fermi level lies in the band, and its size is rough", "VASP supplied the band edges' small steps from the k-mesh to the true extrema, and the spin–orbit shift", "in choosing the cells, any more or less N than a stoichiometric face has was priced at whichever end of the semiconductor's range of chemical potentials favours it least"], "electron_barrier_eV": 2.39, "hole_barrier_eV": 3.21, "hse06_band_gap_eV": 5.61, "interface_energy_J_per_m2": 2.09, "interface_energy_with_no_reservoir_J_per_m2": 2.2, "values_are": "means over the cells", "cells_without_a_result": 0, "barrier_standard_error_eV": 0.27, "barrier_standard_error_is": "from the 0.27 eV by which such a contact's cells usually scatter", "chemical_potentials_against_the_elements_eV": {"Al": -0.33, "N": -2.94, "Sc": -0.98}, "cells": [{"contact_face": "(110)", "contact_strains_percent": [5.4, -6.9], "area_angstrom2": 46.3, "formula": "Al76N54Sc8", "electron_barrier_eV": 2.39, "hole_barrier_eV": 3.21, "interface_energy_J_per_m2": 2.09, "k_mesh": [6, 4, 1], "largest_force_eV_per_angstrom": 0.093, "relaxation_settled": true, "thickest_mixed_layer_angstrom": 0.0, "contact_atoms": 30, "contact_atoms_over_3.6_angstrom_from_the_semiconductors": 20, "structure_from_the_learned_potential": {"lattice_angstrom": [[3.106, 4.974, 0.0], [-6.212, 4.974, 0.0], [-3.092, 0.002, 36.275]], "species": ["Al", "Al", "Al", "Al", "Al", "Al", "Sc", "Sc", "Al", "N", "Al", "N", "Al", "Al", "N", "N", "Al", "N", "Al", "N", "Al", "N", "Al", "N", "Al", "Al", "N", "N", "N", "N", "Al", "Al", "Al", "Al", "N", "Al", "N", "Al", "N", "Al", "N", "Al", "N", "Al", "N", "Al", "N", "Al", "N", "Al", "N", "Al", "N", "Al", "N", "Al", "N", "Al", "N", "Al", "N", "Al", "N", "Al", "N", "Al", "N", "Al", "N", "Al", "N", "Al", "N", "Al", "N", "Al", "N", "Al", "N", "Al", "N", "Al", "N", "Al", "N", "Al", "N", "Al", "N", "Al", "N", "Al", "N", "Al", "Al", "Al", "N", "N", "N", "Al", "Al", "N", "N", "Al", "N", "Al", "N", "Al", "N", "Al", "N", "N", "Al", "Al", "N", "Al", "N", "Al", "Sc", "Sc", "Al", "Al", "Al", "Al", "Al", "Al", "Al", "Al", "Sc", "Sc", "Al", "Al", "Al", "Al", "Al", "Al", "Sc", "Sc"], "cartesian_positions_angstrom": [[0.836, 1.612, -15.39], [2.262, 3.961, -15.375], [-2.335, 4.167, -15.104], [-0.798, 6.364, -15.083], [-4.674, 4.888, -13.659], [1.657, 5.728, -13.632], [-0.064, 3.293, -13.39], [-3.02, 7.365, -13.272], [-3.084, 2.758, -12.959], [0.007, 3.17, -11.263], [-3.108, 9.882, -11.238], [-3.119, 7.98, -11.234], [-3.162, 4.961, -11.175], [0.054, 5.052, -11.145], [-3.102, 3.076, -11.122], [-1.566, 5.577, -10.354], [-4.687, 7.463, -10.344], [-4.704, 5.564, -10.305], [-1.499, 2.52, -10.315], [1.608, 5.6, -10.294], [-1.579, 7.46, -10.288], [1.548, 3.078, -8.549], [-1.555, 4.977, -8.504], [-1.542, 3.09, -8.53], [1.566, 4.976, -8.493], [-4.673, 4.975, -8.49], [-1.561, 8.053, -8.521], [0.001, 5.575, -7.639], [-3.11, 5.568, -7.634], [-0.001, 0.599, -7.611], [0.004, 7.473, -7.622], [-3.115, 7.466, -7.619], [0.003, 2.498, -7.614], [-3.106, 4.985, -5.819], [-3.105, 3.087, -5.84], [0.0, 0.01, -5.811], [-3.109, 8.058, -5.839], [0.0, 4.989, -5.821], [0.002, 3.092, -5.836], [-1.553, 7.475, -4.931], [-1.553, 5.576, -4.931], [1.553, 2.501, -4.931], [-4.659, 5.576, -4.931], [-1.553, 2.501, -4.931], [1.553, 5.576, -4.931], [-1.553, 4.988, -3.138], [-1.553, 3.089, -3.138], [-4.659, 4.988, -3.138], [-1.553, 8.062, -3.138], [1.553, 4.988, -3.138], [1.553, 3.089, -3.138], [-3.106, 2.501, -2.242], [0.0, 5.576, -2.242], [-3.106, 7.475, -2.242], [-3.106, 5.576, -2.242], [0.0, 2.501, -2.242], [0.0, 0.602, -2.242], [0.0, 4.988, -0.448], [0.0, 3.089, -0.448], [-3.106, 4.988, -0.448], [-3.106, 3.089, -0.448], [0.0, 0.014, -0.448], [-3.106, 8.062, -0.448], [-1.553, 2.501, 0.448], [1.553, 5.576, 0.448], [-1.553, 7.475, 0.448], [-1.553, 5.576, 0.448], [1.553, 2.501, 0.448], [-4.659, 5.576, 0.448], [1.553, 4.988, 2.242], [1.553, 3.089, 2.242], [-1.553, 4.988, 2.242], [-1.553, 3.089, 2.242], [-4.659, 4.988, 2.242], [-1.553, 8.062, 2.242], [0.0, 2.501, 3.138], [0.0, 0.602, 3.138], [-3.106, 2.501, 3.138], [0.0, 5.576, 3.138], [-3.106, 7.475, 3.138], [-3.106, 5.576, 3.138], [0.0, 0.014, 4.931], [-3.106, 8.062, 4.931], [0.0, 4.988, 4.931], [0.0, 3.089, 4.931], [-3.106, 4.988, 4.931], [-3.106, 3.089, 4.931], [1.553, 2.5, 5.819], [-4.658, 5.575, 5.84], [-1.553, 2.497, 5.811], [1.55, 5.572, 5.838], [-1.553, 7.477, 5.821], [-1.552, 5.579, 5.836], [-1.548, 4.986, 7.614], [1.545, 4.98, 7.619], [-4.653, 4.988, 7.622], [-1.552, 3.088, 7.611], [1.552, 3.082, 7.634], [-1.55, 8.063, 7.639], [-0.012, 2.49, 8.489], [0.015, 7.464, 8.493], [-0.007, 0.594, 8.521], [-3.094, 5.578, 8.529], [-3.105, 7.465, 8.504], [-0.004, 5.567, 8.549], [-3.13, 9.948, 10.288], [-3.048, 3.115, 10.294], [-3.048, 5.009, 10.315], [-0.043, 3.079, 10.303], [-0.026, 4.978, 10.344], [-3.115, 8.066, 10.354], [-4.652, 5.566, 11.12], [-1.496, 7.541, 11.145], [1.499, 2.475, 11.173], [1.543, 5.496, 11.233], [-1.551, 2.424, 11.234], [-1.544, 5.659, 11.264], [-4.627, 5.262, 12.957], [1.649, 4.877, 13.272], [-1.606, 5.779, 13.393], [-3.001, 3.246, 13.633], [-0.017, 2.406, 13.655], [-2.339, 8.852, 15.082], [-3.876, 6.66, 15.104], [0.723, 6.45, 15.37], [-0.703, 4.106, 15.394], [1.636, 4.008, 16.594], [-1.621, 6.534, 16.598], [0.024, 1.544, 16.678], [-3.128, 4.034, 16.672], [-2.325, 9.001, 18.134], [0.777, 6.521, 18.131], [-3.879, 6.51, 18.14], [-0.775, 4.032, 18.144], [0.081, 1.523, 19.68], [-3.173, 4.045, 19.676], [1.579, 4.03, 19.596], [-1.576, 6.521, 19.602]]}, "structure_relaxed_in_r2scan": {"lattice_angstrom": [[3.106, 4.974, 0.0], [-6.212, 4.974, 0.0], [-3.036, 0.108, 36.232]], "species": ["Al", "Al", "Al", "Al", "Al", "Al", "Sc", "Sc", "Al", "N", "Al", "N", "Al", "Al", "N", "N", "Al", "N", "Al", "N", "Al", "N", "Al", "N", "Al", "Al", "N", "N", "N", "N", "Al", "Al", "Al", "Al", "N", "Al", "N", "Al", "N", "Al", "N", "Al", "N", "Al", "N", "Al", "N", "Al", "N", "Al", "N", "Al", "N", "Al", "N", "Al", "N", "Al", "N", "Al", "N", "Al", "N", "Al", "N", "Al", "N", "Al", "N", "Al", "N", "Al", "N", "Al", "N", "Al", "N", "Al", "N", "Al", "N", "Al", "N", "Al", "N", "Al", "N", "Al", "N", "Al", "N", "Al", "N", "Al", "Al", "Al", "N", "N", "N", "Al", "Al", "N", "N", "Al", "N", "Al", "N", "Al", "N", "Al", "N", "N", "Al", "Al", "N", "Al", "N", "Al", "Sc", "Sc", "Al", "Al", "Al", "Al", "Al", "Al", "Al", "Al", "Sc", "Sc", "Al", "Al", "Al", "Al", "Al", "Al", "Sc", "Sc"], "cartesian_positions_angstrom": [[0.684, 1.444, -15.346], [2.07, 3.79, -15.435], [-2.352, 3.774, -15.194], [-0.906, 6.088, -14.954], [-4.31, 4.956, -13.675], [1.712, 5.646, -13.663], [-0.1, 3.274, -13.399], [-3.02, 7.57, -13.232], [-3.094, 2.641, -12.964], [0.005, 3.173, -11.256], [-3.109, 9.93, -11.235], [-3.112, 8.042, -11.191], [-3.154, 5.011, -11.224], [0.062, 5.05, -11.162], [-3.099, 3.103, -11.134], [-1.556, 5.592, -10.351], [-4.686, 7.485, -10.345], [-4.698, 5.59, -10.3], [-1.506, 2.536, -10.327], [1.6, 5.615, -10.278], [-1.566, 7.485, -10.296], [1.547, 3.093, -8.531], [-1.553, 4.994, -8.528], [-1.542, 3.103, -8.522], [1.565, 4.991, -8.5], [-4.671, 4.992, -8.51], [-1.557, 8.067, -8.508], [-0.0, 5.585, -7.63], [-3.106, 5.578, -7.633], [0.001, 0.608, -7.604], [0.006, 7.484, -7.627], [-3.113, 7.478, -7.625], [0.002, 2.508, -7.619], [-3.105, 4.99, -5.83], [-3.105, 3.09, -5.831], [0.0, 0.013, -5.819], [-3.108, 8.061, -5.83], [-0.001, 4.992, -5.83], [0.001, 3.094, -5.828], [-1.553, 7.475, -4.931], [-1.553, 5.576, -4.931], [1.553, 2.501, -4.931], [-4.659, 5.576, -4.931], [-1.553, 2.501, -4.931], [1.553, 5.576, -4.931], [-1.553, 4.988, -3.138], [-1.553, 3.089, -3.138], [-4.659, 4.988, -3.138], [-1.553, 8.062, -3.138], [1.553, 4.988, -3.138], [1.553, 3.089, -3.138], [-3.106, 2.501, -2.242], [0.0, 5.576, -2.242], [-3.106, 7.475, -2.242], [-3.106, 5.576, -2.242], [0.0, 2.501, -2.242], [0.0, 0.602, -2.242], [0.0, 4.988, -0.448], [0.0, 3.089, -0.448], [-3.106, 4.988, -0.448], [-3.106, 3.089, -0.448], [0.0, 0.014, -0.448], [-3.106, 8.062, -0.448], [-1.553, 2.501, 0.448], [1.553, 5.576, 0.448], [-1.553, 7.475, 0.448], [-1.553, 5.576, 0.448], [1.553, 2.501, 0.448], [-4.659, 5.576, 0.448], [1.553, 4.988, 2.242], [1.553, 3.089, 2.242], [-1.553, 4.988, 2.242], [-1.553, 3.089, 2.242], [-4.659, 4.988, 2.242], [-1.553, 8.062, 2.242], [0.0, 2.501, 3.138], [0.0, 0.602, 3.138], [-3.106, 2.501, 3.138], [0.0, 5.576, 3.138], [-3.106, 7.475, 3.138], [-3.106, 5.576, 3.138], [0.0, 0.014, 4.931], [-3.106, 8.062, 4.931], [0.0, 4.988, 4.931], [0.0, 3.089, 4.931], [-3.106, 4.988, 4.931], [-3.106, 3.089, 4.931], [1.554, 2.504, 5.83], [-4.657, 5.579, 5.831], [-1.552, 2.501, 5.819], [1.551, 5.576, 5.829], [-1.553, 7.48, 5.831], [-1.552, 5.582, 5.828], [-1.548, 5.0, 7.62], [1.549, 4.996, 7.626], [-4.649, 5.003, 7.628], [-1.548, 3.101, 7.602], [1.556, 3.096, 7.631], [-1.55, 8.076, 7.631], [-0.009, 2.511, 8.507], [0.017, 7.485, 8.5], [-0.001, 0.613, 8.509], [-3.092, 5.597, 8.523], [-3.102, 7.488, 8.527], [-0.002, 5.587, 8.532], [-3.114, 9.983, 10.299], [-3.047, 3.142, 10.277], [-3.051, 5.037, 10.331], [-0.035, 3.111, 10.294], [-0.024, 5.007, 10.348], [-3.102, 8.092, 10.349], [-4.647, 5.604, 11.137], [-1.481, 7.556, 11.156], [1.509, 2.54, 11.222], [1.55, 5.559, 11.198], [-1.547, 2.474, 11.234], [-1.54, 5.68, 11.258], [-4.622, 5.186, 12.975], [1.64, 5.05, 13.239], [-1.629, 5.821, 13.402], [-2.925, 3.222, 13.654], [0.258, 2.474, 13.65], [-2.401, 8.677, 14.988], [-3.874, 6.398, 15.175], [0.594, 6.37, 15.422], [-0.789, 4.028, 15.346], [1.579, 3.853, 16.525], [-1.689, 6.412, 16.644], [-0.038, 1.414, 16.597], [-3.214, 3.891, 16.656], [-2.429, 8.873, 18.109], [0.756, 6.438, 18.154], [-3.982, 6.382, 18.125], [-0.794, 3.95, 18.077], [0.034, 1.368, 19.743], [-3.23, 3.929, 19.567], [1.522, 3.903, 19.655], [-1.66, 6.382, 19.564]]}}], "notes_on_the_results": {"notes": ["the search could add or remove atoms at the chemical potentials given, as if from a reservoir, and the interface energy includes what that gained; had the two crystals been their only source, with pure elements left over, the same cells would give 2.20 J/m², or less if those elements reacted in turn"]}, "run_times": ["structure search with the learned potential PET-MAD (138 atoms): 725 s on 16 vCPUs (AMD EPYC).", "r²SCAN relaxation in our DFT code (138 atoms): 84 s on 16 vCPUs (AMD EPYC).", "r²SCAN single point in our DFT code (138 atoms): 193 s on 16 vCPUs (AMD EPYC)."]}